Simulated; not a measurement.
{"formula": "Zr2FePdCu2In2", "space_group": "P-4m2", "property": "magnetic ground state among collinear orders", "method": {"name": "r²SCAN", "program": "dft", "known_error": "On metals of V to Ni other than oxides and halides in our tests, it told rightly whether a magnet has a net moment or is an antiferromagnet in 82 of 96, made strong magnets' net moments 14% too large on average, and gave moments to 13 of 22 that have no magnetic order. Its competing phases and elements may have used any of our builds. Put on one zero, their energies agreed within 0.13 meV per atom in nine of ten, but about one magnetic run in fifty ended in another state."}, "notes": ["The moments are spins alone, and a site's is that within a sphere whose radius is about 0.4 of its atom's shortest bond.", "r²SCAN puts the magnetic metals Cr, Fe and Co too low in energy beside many of their compounds, so one that has been made can seem unstable, most of all where that element is among its competing phases.", "Plain r²SCAN's moments in the antiferromagnetic metals that we tested were about right where the measured ones are large, but 1 to 2 μB too high where those are about 2 μB or less. Plain r²SCAN also gives moments, small or large, to many metals that have no magnetic order."], "caution": "Some of these results are doubtful; see the notes after them.", "structure": {"cell": {"a": 4.547, "c": 6.476}, "sites": [["Zr", "2g", 0, 0.5, 0.2474], ["Fe", "1a", 0, 0, 0], ["Pd", "1c", 0.5, 0.5, 0.5], ["Cu", "1b", 0.5, 0.5, 0], ["Cu", "1d", 0, 0, 0.5], ["In", "2g", 0, 0.5, 0.7592]], "relaxed_in": "r²SCAN", "starting_structure": "a calculated one from the Open Quantum Materials Database"}, "values": {"magnetic_order": "antiferromagnetic", "kind_of_order_is_decided_in_this_method": true, "net_moment_μB_per_formula_unit": 0.0, "site_moments_μB": {"Fe": [2.31, -2.31]}, "list_of_orders": [{"order": "the ground state's order (spins opposed in all of the Fe–Fe pairs at 4.56 Å and none at 6.45 Å)", "energy_meV_per_magnetic_atom": -62}, {"order": "spins opposed in all of the Fe–Fe pairs at 4.56 Å and 1/3 at 6.45 Å", "energy_meV_per_magnetic_atom": -50}, {"order": "spins opposed in half of the Fe–Fe pairs at 4.56 Å and 2/3 at 6.45 Å", "energy_meV_per_magnetic_atom": -9.3}, {"order": "spins opposed in none of the Fe–Fe pairs at 4.56 Å and 1/3 at 6.45 Å", "energy_meV_per_magnetic_atom": -2.9}, {"order": "parallel spins", "energy_meV_per_magnetic_atom": 0}]}, "ground_state": {"method": "r²SCAN", "program": "dft", "energy_above_hull_meV_per_atom": 54}, "notes_on_the_results": {"notes": ["By their coarse meshes of k-points, the list's energies can be several meV off.", "Spins are opposed in all of the Fe–Fe pairs at 4.55 Å and in none at 6.43 Å. The spins form alternating (110) layers, 3.2 Å apart.", "This is the lowest state found from 11 collinear starts. The list's distances and energies, per Fe, are from rougher runs with fewer k-points, on the structure relaxed from parallel spins. With the two compared states relaxed and with the full k-points, this state lies 51 meV per Fe below parallel spins. The list leaves out further states, from +2.5 up."]}}